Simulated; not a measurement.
{"formula": "Eu2VO4(SO4)", "space_group": "I-4m2", "property": "relaxed structure and formation energy", "method": {"name": "r²SCAN", "program": "dft", "known_error": "On oxides and halides in our tests, it missed measured formation enthalpies by 0.07 eV per atom and volumes by 1% on average. Its competing phases and elements may have used any of our builds. Put on one zero, their energies agreed within 0.13 meV per atom in nine of ten, but about one magnetic run in fifty ended in another state."}, "notes": ["A learned potential took the relaxation's first steps, and DFT finished it. No distortion of lower symmetry was looked for, except any that an order of spins or orbitals brings, so the crystal may be unstable against one.", "The hull is built from a list of measured and predicted phases of these elements, in the same method. Most of those were relaxed by a learned potential and then loosely by DFT, which in a few left the potential's cell as it was.", "In our tests the cohesive energies of 22 transition metals missed by 0.4 eV per atom on average, and a compound carries its elements' errors in proportion.", "The states at the Fermi level are averaged over about 0.1 eV.", "A label such as Eu1 counts that element's sites, in the structure's order.", "Our list of phases has no other structure of this formula, so none was compared.", "r²SCAN can make the volume of a compound of divalent Eu 5% too small. It also binds trivalent Eu too weakly, by about 0.6 eV for each Eu atom beyond its usual error, in our test against measurement.", "r²SCAN can choose the wrong magnetic order in a metal."], "caution": "Some of these results are doubtful; see the notes after them.", "structure": {"cell": {"a": 7.283, "c": 6.338}, "sites": [["Eu", "2a", 0, 0, 0], ["Eu", "2c", 0, 0.5, 0.25], ["V", "2b", 0, 0, 0.5], ["S", "2d", 0, 0.5, 0.75], ["O", "8i", 0.1817, 0, 0.6715], ["O", "8i", 0.3374, 0, 0.1096]], "relaxed_in": "r²SCAN", "before_relaxation": {"source": "a calculated one, made by putting other elements into a structure from the Materials Project or the Crystallography Open Database and relaxing it with the learned potential PET-OMat", "space_group": "I-4m2", "cell": {"a": 7.416, "c": 6.387}, "sites": [["Eu", "2a", 0, 0, 0], ["Eu", "2c", 0, 0.5, 0.25], ["V", "2b", 0, 0, 0.5], ["S", "2d", 0, 0.5, 0.75], ["O", "8i", 0.1812, 0, 0.6758], ["O", "8i", 0.3393, 0, 0.109]]}}, "values": {"formation_energy_eV_per_atom": -2.725, "energy_above_hull_meV_per_atom": 0, "cohesive_energy_eV_per_atom": 5.62, "band_gap_eV": 0.0, "states_at_fermi_level_per_eV_per_atom": 0.89, "unenhanced_sommerfeld_coefficient_mJ_per_K2_per_mol_of_atoms": 2.11, "density_g_per_cm3": 5.09, "volume_Å3_per_atom": 14.01, "magnetic_order": "antiferromagnetic", "kind_of_order_is_decided_in_this_method": true, "net_moment_μB_per_formula_unit": 0.0, "dimensions_of_bonding": 3, "is_polar": false, "nearest_neighbours_Å": {"S–O": 1.48, "V–O": 1.71, "Eu–O": 2.37}, "neighbours": {"Eu1": "8 O (4 at 2.47 and 4 at 2.55 Å) [EuO₈ triangular dodecahedron]", "Eu2": "8 O (4 at 2.37 and 4 at 2.57 Å)", "V": "4 O at 1.71 Å [VO₄ tetrahedron, angles 101 to 114°]", "S": "4 O at 1.48 Å", "O1": "1 V at 1.71 Å and 2 Eu at 2.37 and 2.47 Å", "O2": "1 S at 1.48 Å and 2 Eu at 2.55 and 2.57 Å"}, "shortest_distances_of_other_pairs_Å": {"Eu–V": 3.17, "Eu–Eu": 3.97}, "lowest_mixture_of_other_formulas": [{"formula": "EuSO4", "space_group": "Pnma", "share_of_atoms": 0.5, "formation_energy_eV_per_atom": -2.354, "structure_is_from": "the Materials Project"}, {"formula": "EuVO4", "space_group": "I4_1/amd", "share_of_atoms": 0.5, "formation_energy_eV_per_atom": -2.981, "structure_is_from": "the Materials Project"}], "energy_above_that_mixture_meV_per_atom": -58}, "notes_on_the_results": {"notes": ["Through its 8 O, Eu1 shares edges with 4 Eu and 2 V, and corners with 4 S. Through its 8 O, Eu2 shares edges with 4 Eu and 2 S, and corners with 4 V. Through its 4 O, V shares edges with 2 Eu, and corners with 4 Eu. Through its 4 O, S shares edges with 2 Eu, and corners with 4 Eu.", "The formation energy is relative to distorted bcc Eu (antiferromagnetic in r²SCAN), bcc V, orthorhombic S₈ and O₂ molecules.", "Its Eu has a moment of about 6 μB, which marks it as trivalent, or nearly so. The real trivalent ion has no moment in its ground state, since its orbital moment, which is left out here, cancels its spin. r²SCAN also puts its one empty majority-spin 4f level at or just above the Fermi level, which closes any real gap or makes it far too narrow.", "Any gap is under 0.05 eV. Its Fermi level lies less than 0.1 eV above a gap of about 0.3 eV, with 2 electrons between them for every 24 atoms, and less than 0.1 eV below a gap of about 1.4 eV, with 2 holes between them for every 24 atoms. r²SCAN puts europium's filled 4f states too high, which often closes a gap. In that functional the crystal's electrons nearly fill whole bands, so the real one may well be a semiconductor."]}, "run_times": {"relaxation_and_ground_state": ["r²SCAN single point, 9 runs (12 atoms, spin-polarised): from 28 s (4×4×4 k-mesh, light settings) to 66 s (128 k-points, light settings) on 4 vCPUs, summing to 7.1 min.", "r²SCAN single point, 5 runs (spin-polarised): from 39 s (12 atoms, 8×8×8 k-mesh) to 12 min (48 atoms, 32 k-points, light settings) on 16 vCPUs, summing to 24 min.", "r²SCAN relaxation, 4 runs (12 atoms, spin-polarised): from 82 s (6×6×6 k-mesh, 7 steps) to 4.5 min (6×6×6 k-mesh, 12 steps) on 16 vCPUs (AMD EPYC), summing to 12 min.", "r²SCAN single point, 4 runs (24 atoms, spin-polarised): from 23 s (48 k-points, light settings) to 79 s (256 k-points) on 16 vCPUs, summing to 3.4 min.", "r²SCAN single point (12 atoms, 4×4×4 k-mesh, spin-polarised, light settings): 33 s on 4 vCPUs (Intel Xeon).", "r²SCAN single point with band energies (24 atoms, 256 k-points, bands at 219 k-points, spin-polarised): 4.3 min on 16 vCPUs (Intel Xeon).", "Together these used 12 vCPU-hours."]}}